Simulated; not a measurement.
{"formula": "NaTlHgF6", "space_group": "P4_2nm", "property": "band gap", "method": {"name": "HSE06, without phonons or spin–orbit coupling, but for the values that name the coupling", "program": "dft", "known_error": "In our tests on 150 semiconductors to which it gave 1 to 4 eV, HSE06 missed the measured gap by 0.3 eV on average, and was up to about 1 eV too narrow in ionic ones."}, "notes": ["HSE06's band edges were sought on its k-mesh, at points where the ground state's bands lie at or near their edges, and where its own levels pointed to a narrower gap. So a place that symmetry doesn't fix is usually taken from those bands, and is only rough.", "The change that spin–orbit coupling makes to the gap is from HSE06 made self-consistent with it.", "In our tests on 16 gaps under 4 eV, HSE06 with the coupling was 0.2 eV narrower than measured on average, and it can be 1 eV narrower in an ionic crystal.", "Coordinates of k are in the reciprocal axes of the conventional cell."], "structure": {"cell": {"a": 5.143, "c": 10.678}, "sites": [["Na", "2a", 0, 0, 0], ["Tl", "2a", 0, 0, 0.3343], ["Hg", "2a", 0, 0, 0.666], ["F", "4c", 0.1888, 0.1888, 0.1751], ["F", "4c", 0.1912, 0.1912, 0.4914], ["F", "4c", 0.2019, 0.2019, 0.8343]], "relaxed_in": "r²SCAN", "starting_structure": "a calculated one from the Alexandria database"}, "values": {"band_gap_eV": 3.47, "gap_type": "indirect", "valence_top_at": "near k = (0.23, 0.23, 0)", "conduction_bottom_at": "Γ", "least_direct_gap_eV": 3.77, "least_direct_gap_at": "Γ", "band_gap_with_spin_orbit_eV": 3.37, "least_direct_gap_with_spin_orbit_eV": 3.62}, "ground_state": {"method": "r²SCAN", "program": "dft", "energy_above_hull_meV_per_atom": 29, "band_gap_eV": 2.21, "band_gap_with_spin_orbit_eV": 2.1, "magnetic_order": "none"}, "run_times": {"this_property": ["HSE06 single point with band energies, 2 runs (18 atoms): 15 s (16 k-points, bands at 2 k-points) and 72 s (75 k-points, bands at 6 k-points) on 16 vCPUs.", "HSE06+SOC single point with band energies (18 atoms, 16 k-points, bands at 2 k-points): 2.1 min on 32 vCPUs (Intel Xeon).", "Together these used 91 vCPU-minutes."]}}